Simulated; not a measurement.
{"formula": "Rb2AcPuTe4", "space_group": "P2/m", "property": "magnetic ground state among collinear orders", "method": {"name": "r²SCAN+rVV10", "program": "dft", "known_error": "On compounds of Ce, Yb and the actinides in our tests, it told rightly whether a magnet has a net moment or is an antiferromagnet in 29 of 41, and gave moments to 30 of 43 that have no magnetic order."}, "notes": ["The moments are spins alone, and a site's is that within a sphere whose radius is about 0.4 of its atom's shortest bond.", "A partly filled 5f shell has several states in r²SCAN, and a calculation can end in one that is up to 0.1 eV per atom above the lowest, with another gap and another ranking of the magnetic orders.", "The moments on plutonium are the spins alone, without the orbital moment, which opposes the spin and is usually as large or larger. The real moments on plutonium, and their order, may be quite different, or they may vanish. With five 5f electrons plutonium's real moment is about 1 μB at most, and with six it is zero, so a larger spin here doesn't mean a larger real moment.", "Spin–orbit coupling, which is left out, splits the 5f bands of plutonium, and may change the band gap markedly.", "With moments on an open 5f shell, the gap in r²SCAN+rVV10 was typically one to two thirds of HSE06's in our tests, both without spin–orbit coupling, which may narrow them."], "caution": "Some of these results are doubtful; see the notes after them.", "structure": {"cell": {"a": 8.169, "b": 4.759, "c": 8.845, "beta": 108.15}, "sites": [["Rb", "1a", 0, 0, 0], ["Rb", "1e", 0.5, 0.5, 0], ["Ac", "1f", 0, 0.5, 0.5], ["Pu", "1g", 0.5, 0, 0.5], ["Te", "2m", 0.2501, 0, 0.714], ["Te", "2n", 0.2771, 0.5, 0.2939]], "relaxed_in": "r²SCAN+rVV10", "starting_structure": "a calculated one from the Alexandria database"}, "values": {"magnetic_order": "antiferromagnetic", "kind_of_order_is_decided_in_this_method": true, "net_moment_μB_per_formula_unit": 0.0, "site_moments_μB": {"Pu": [4.99, -4.99]}, "list_of_orders": [{"order": "the ground state's order (spins opposed in all of the Pu–Pu pairs at 4.76 Å, none at 8.17 Å and all at 8.84 Å)", "energy_meV_per_magnetic_atom": -2.4}, {"order": "spins opposed in all of the Pu–Pu pairs at 4.76 Å, all at 8.17 Å and none at 8.84 Å", "energy_meV_per_magnetic_atom": -1.7}, {"order": "spins opposed in all of the Pu–Pu pairs at 4.76 Å, all at 8.17 Å and all at 8.84 Å", "energy_meV_per_magnetic_atom": -1.7}, {"order": "spins opposed in none of the Pu–Pu pairs at 4.76 Å, all at 8.17 Å and none at 8.84 Å", "energy_meV_per_magnetic_atom": -0.7}, {"order": "parallel spins", "energy_meV_per_magnetic_atom": 0}]}, "ground_state": {"method": "r²SCAN+rVV10", "program": "dft", "energy_above_hull_meV_per_atom": 7}, "notes_on_the_results": {"notes": ["By their coarse meshes of k-points, the list's energies can be several meV off.", "Spins are opposed in all of the Pu–Pu pairs at 4.76 Å. The spins form alternating (011) layers, 4.1 Å apart.", "This is the lowest state found from eight collinear starts. The list's distances and energies, per Pu, are from rougher runs with fewer k-points, on the structure relaxed from parallel spins. With the full k-points, and relaxed only where that promised a gain, this state lies 1.8 meV per Pu below parallel spins. Relaxing this order promised next to no gain, so its structure is the one to which the parallel start relaxed. The list leaves out further states, from −0.4 up.", "Its bands and formation energy have no values with spin–orbit coupling, since the further runs for that didn't find the crystal's gap again, even without the coupling.", "The sizes of their spin moments in μB with the coupling, and in brackets without it, are: Pu 4.81 (4.99)."]}}